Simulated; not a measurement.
{"formula": "Sr4GeBr4", "space_group": "C2/m", "property": "spin–orbit splittings at the band edges", "method": {"name": "r²SCAN with spin–orbit coupling", "program": "dft", "known_error": "In our tests on 11 semiconductors with no atom heavier than tellurium, r²SCAN's split-off energies were typically 5% under the measured ones (in Carrier and Wei, arXiv:cond-mat/0403409), while its gaps are usually too narrow, and its spin splittings have had only one test against measurement (Sakano et al., arXiv:1205.3005)."}, "notes": ["The bands, and so the gap, were made self-consistent with spin–orbit coupling, with no atom moved.", "The crystal has an inversion, which with time reversal keeps every level twofold, so no band's spins are split.", "Coordinates of k are in the reciprocal axes of the conventional cell."], "caution": "The crystal's structure or ground state is in some doubt; see the notes after the results.", "structure": {"cell": {"a": 15.005, "b": 4.543, "c": 10.69, "beta": 118.62}, "sites": [["Sr", "4i", 0.1876, 0, 0.2833], ["Sr", "4i", 0.4159, 0, 0.1043], ["Ge", "2a", 0, 0, 0], ["Br", "4i", 0.2012, 0, 0.8008], ["Br", "4i", 0.3835, 0, 0.5836]], "relaxed_in": "r²SCAN+rVV10", "starting_structure": "a calculated one from the Alexandria database"}, "values": {"r²SCAN_gap_without_the_coupling_eV": 0.61, "r²SCAN_gap_with_the_coupling_eV": 0.6, "valence_top_at": "Γ", "conduction_bottom_at": "zone-boundary point k = (1, 0, 0)", "valence_spin_splitting_meV": 0, "valence_spin_splitting_coefficient_α_eV_Å": 0, "conduction_spin_splitting_meV": 0, "conduction_spin_splitting_coefficient_α_eV_Å": 0}, "ground_state": {"method": "r²SCAN+rVV10", "program": "dft", "energy_above_hull_meV_per_atom": 6, "magnetic_order": "none"}, "notes_on_the_results": {"notes": ["Without the coupling, neither edge is a threefold level that lies clear of the other bands, so no split-off energy is given.", "The remaining notes are on the crystal's structure and ground state.", "At its size, the gap in r²SCAN+rVV10 is typically 20 to 40% too narrow, by our tests, and can be under half the real one."]}, "run_times": {"this_property": ["r²SCAN single point, 2 runs (9 atoms): 8 s (30 k-points) and 18 s (120 k-points) on 4 vCPUs.", "r²SCAN single point with band energies (9 atoms, 81 k-points, bands at 132 k-points): 6 s on 16 vCPUs (AMD EPYC).", "r²SCAN single point with band energies (9 atoms, 81 k-points, bands at 10 k-points): 14 s on 4 vCPUs (Intel Xeon).", "r²SCAN+SOC single point with band energies (9 atoms, 48 k-points, with a search for the band edges over many further k-points): 15 s on 16 vCPUs (AMD EPYC).", "Together these used 8.3 vCPU-minutes."]}}